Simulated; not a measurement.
{"formula": "Rb3La2NpSe6", "space_group": "C2/m", "property": "refractive index and optical absorption", "method": {"name": "r²SCAN+rVV10 by independent particles, moved to HSE06's gap, without excitons, local fields, phonons or spin–orbit coupling", "program": "dft", "known_error": "We have no test on magnets, and in our tests on 54 other crystals with direct gaps over 1.2 eV, it missed the refractive index measured below the gap by 3% on average."}, "notes": ["Spin–orbit coupling, which is left out, splits a partly filled f shell, and may change the gap and this spectrum markedly.", "The onsets share the error of HSE06's gap. We have no test on such magnets, and in our tests on four magnetic dioxides of actinides HSE06 missed the measured gap by 0.3 eV on average.", "Coordinates of k are in the reciprocal axes of the conventional cell.", "The remaining notes are on the crystal's structure and ground state.", "A partly filled 5f shell has several states in r²SCAN, and a calculation can end in one that is up to 0.1 eV per atom above the lowest, with another gap and another ranking of the magnetic orders.", "The ground state's moments on neptunium are the spins alone, without the orbital moments that spin–orbit coupling brings. The real moments on neptunium, and their order, may be quite different, or they may vanish.", "r²SCAN puts the filled 5f levels of neptunium too high and the empty ones too low, so the real gap may be much wider than r²SCAN's.", "With spin–orbit coupling a gap in r²SCAN+rVV10 is usually too narrow, so it needn't be nearer the real one than the gap without.", "r²SCAN+rVV10 can choose the wrong magnetic order, or give one to a crystal that really has none."], "caution": "The crystal's structure or ground state is in some doubt; see the notes after the results.", "values": {"refractive_index_at_long_wavelengths": 2.22, "electronic_permittivity": 4.92, "refractive_index_at_589_nm": 2.4, "refractive_index_at_589_nm_by_polarisation": {"perpendicular to the ab plane": 2.23, "along b": 2.41, "along a": 2.55}, "birefringence_at_long_wavelengths": 0.171, "birefringence_at_589_nm": 0.321, "abbe_number": null, "onset_of_direct_absorption_at_1_per_μm_eV": 2.33, "onset_above_band_gap_eV": 0.25, "onset_of_direct_absorption_at_10_per_μm_eV": 3.99, "direct_absorption_at_589_nm_per_μm": 0, "efficiency_of_an_ideal_solar_cell_0.5_μm_thick_by_direct_absorption_percent": 13.6}, "structure": {"cell": {"a": 7.631, "b": 13.218, "c": 8.275, "beta": 107.91}, "sites": [["Rb", "2a", 0, 0, 0], ["Rb", "4g", 0, 0.3322, 0], ["La", "4h", 0, 0.1666, 0.5], ["Np", "2d", 0, 0.5, 0.5], ["Se", "4i", 0.2398, 0, 0.7037], ["Se", "8j", 0.2319, 0.3359, 0.7034]], "relaxed_in": "r²SCAN+rVV10", "starting_structure": "a calculated one from the Alexandria database"}, "ground_state": {"method": "r²SCAN+rVV10", "program": "dft", "energy_above_hull_meV_per_atom": 0, "magnetic_order": "ferromagnetic", "kind_of_order_is_decided_in_this_method": false}, "notes_on_the_results": {"notes": ["Every transition is moved up by 0.93 eV, which makes the least direct gap 2.33 eV, as in HSE06. The band gap in HSE06 is 2.08 eV, and without phonons nothing is absorbed between the two.", "The transition across r²SCAN+rVV10's least direct gap, at the zone-boundary point k = (0.5, 0.5, −0.5), is weak: its Kane energy 2|p|²/m is 0.43 eV, as a mean over polarisations. The first transition at that point whose mean Kane energy is 1 eV or more lies 1.59 eV higher.", "Some polarisation reaches 1 per μm at 2.33 eV, and at 2.41 eV all of them do, a spread of 0.08 eV. The first polarisation lies along a and the last perpendicular to the ab plane, 90° apart.", "Up to 9 eV, the mean ε₂, smoothed by 0.1 eV, has peaks of 1.2 at 2.7 eV, 6.4 at 5.2 eV, 4.9 at 5.9 eV and 7.2 at 7.3 eV.", "The mean index rises by 0.1563 from 656 to 486 nm, for an Abbe number of 9.0, which doesn't count, since the crystal absorbs at or near those wavelengths.", "Sunlight (AM1.5G) offers 12.8 mA/cm² above the band gap of 2.08 eV, of which a film 500 nm thick on a mirror, with no reflection at its front, absorbs 8.4 by direct transitions. With only the radiative loss of a perfect absorber with that gap, a film's efficiency would be 13.6%.", "In a magnet one shift for all transitions is crude, and those within an ion's own shell, which colour many such crystals, are missing. With Np, spin–orbit coupling could lower the edge by anything from almost nothing to about 1.2 eV, and no value from this spectrum is corrected for that. If p, d or f levels of Np form a band edge, spin–orbit coupling mixes them, which can brighten a weak or forbidden transition, though not one that parity forbids, and can shrink the spread between polarisations. r²SCAN+rVV10 misplaces the f levels of La and Np, so the transitions from or to them are unreliable.", "The remaining notes are on the crystal's structure and ground state.", "The magnetic order is undecided, since the lowest states are too close to rank with confidence. The spins lie 7.6 Å or more apart and hardly couple, so they would be paramagnetic at all but the lowest temperatures.", "The gap depends on the order: in r²SCAN+rVV10 and on the same k-points, another state, with opposed spins and no net moment, has a gap that is 0.07 eV wider."]}, "run_times": {"this_property": ["HSE06 single point with band energies, 2 runs (12 atoms, 3×3×3 k-mesh, bands at 6 k-points, spin-polarised): 7.4 to 9.7 min each on 16 vCPUs (Intel Xeon).", "PBEsol+U single point, 2 runs (12 atoms, 8 k-points, spin-polarised): 14 s to 2.8 min each on 4 vCPUs (Intel Xeon).", "PBEsol+U search for the lowest filling of the orbitals (12 atoms, 8 k-points, spin-polarised, light settings): 2.5 min on 4 vCPUs (Intel Xeon).", "r²SCAN+rVV10 single point with independent-particle optics, 2 runs (12 atoms, 100 k-points, spin-polarised): 6.4 min (1 k-point for the optics, 56 empty bands) and 14 min (105 empty bands, k·p interpolation between the k-points) on 16 vCPUs (Intel Xeon).", "Together these used 10 vCPU-hours."]}}